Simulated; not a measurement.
{"formula": "Ti2Ni4Ga3", "space_group": "C2/m", "property": "Bader charges", "method": {"name": "r²SCAN, with Bader's analysis of the density", "program": "our DFT code", "known_error": "In our tests on over 100 crystals, our DFT code's and VASP's mean charges of an element differed by 0.01 e in the median, and by about 0.3 e at most, in perchlorates, where our DFT code's match a calculation with all the electrons."}, "notes": ["Sites are numbered by element in the order of the structure's list, and are given only where an element's atoms differ by 0.05 e or more.", "A Bader charge is not an oxidation state: in a salt it's usually smaller, and in an alloy it also counts how the atoms share the space.", "Our own script averages the atoms' charges, and gives any maximum of the density on a bond between two like atoms of a non-metal or metalloid to those atoms.", "Electrons between the atoms, as in an electride, count as an atom's unless the density has a maximum there."], "structure": {"cell": {"a": 7.275, "b": 4.185, "c": 7.791, "beta": 98.76}, "sites": [["Ti", "4i", 0.3683, 0, 0.2238], ["Ni", "4i", 0.0477, 0, 0.3299], ["Ni", "4i", 0.3121, 0, 0.9099], ["Ga", "2a", 0, 0, 0], ["Ga", "4i", 0.2713, 0, 0.5961]], "relaxed_in": "r²SCAN", "starting_structure": "a calculated one from the Alexandria database"}, "values": {"mean_charges_e": {"Ti": 1.4, "Ni": -0.66, "Ga": -0.06}, "charges_of_unlike_sites_e": {"Ni1": -0.69, "Ni2": -0.62, "Ga1": 0.07, "Ga2": -0.12}, "mean_basin_volumes_Å3": {"Ti": 9.9, "Ni": 13.8, "Ga": 14.1}}, "ground_state": {"method": "r²SCAN", "program": "our DFT code", "energy_above_hull_meV_per_atom": 72, "magnetic_order": "none"}, "run_times": {"this_property": ["Our DFT code, r²SCAN single point with Bader charges (9 atoms, 784 k-points): 10 s on 16 vCPUs (AMD EPYC)."]}}